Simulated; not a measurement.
{"material": "amorphous SiO₂/largely crystalline HfO₂ with an oxide layer of Sc, at 3.6×10¹⁴ cations/cm²", "family": "thinner and thicker dipole layers between amorphous silica and largely crystalline hafnia", "design": {"dopant": "Sc", "codopant": null, "share": 50, "cations": 4}, "added_cations_1e14_per_cm2": {"Sc": 3.63}, "method": "Learned potentials made this structure. NEP89 quenched the two films, and PET-MAD relaxed them, and then, with every mass set to 25 u, melted the middle of the stack at 5000 K, held it at 3200 K for 4.5 ps, cooled it to 1400 K in 9 ps and then to 100 K, and relaxed it. r²SCAN at 500 eV (PAW, Γ point, dipole correction) then relaxed it for up to 12 steps, towards 0.12 eV/Å. Atoms tagged 0 stayed where the potentials put them, and those tagged 2 moved as one body. The undoped stacks' and crystalline oxides' values were calculated beforehand in the DFT code, with the same PAW files. A threshold shift is the vacuum step of a blank, which is the same stack with a layer of HfO₂, less this stack's. The blank's layer has as many cations as this one. What HSE06 adds to the blank is taken from a blank with eight. No cell was tested for whether bonds still join the silica to the hafnia.", "check_against_measurements": "At this dose the method failed its check. With La, Al and Y, mean shifts from the blank were 0.165 V off, where predicting no shift gives 0.166, though the three came out in the measured order. From the stack with no layer, which wasn't the check's zero, they were 0.05 V off. The measured values were interpolated or scaled from other doses, and the other elements and quantities are unchecked at this one. Measured with Sc alone, in other stacks: −0.05 V for a whole film of its oxide, with fixed charge taken out (Adachi et al., ECS Transactions 11(4), 157, 2007).", "limits": "There is no silicon channel, gate metal or fixed charge, and the layer was put at the interface by hand. The potentials have no explicit long-range electrostatics. PET-MAD's energies favour large dipoles more than r²SCAN's do, so it probably exaggerates differences between layers. The slab's free faces can set its gap. The melt's height is fixed by an assumed volume for each oxide, which the added thickness mostly repeats.", "note": "This is one small glass. Its step scatters from glass to glass by 0.6 to 1.2 V, depending on the layer, so only the mean of many is a prediction. A state's shares are as the DFT code divides it among the atoms, and another division would give other shares.", "zero_of_the_shifts": "The blank only adds HfO₂ to HfO₂, which should shift nothing, yet its vacuum step lies 0.21 ± 0.05 V from that of the stack with no layer, for an unknown cause. So the zero of these shifts is unsure by about that much, and those from the blank were mostly more negative than the measured ones. This layer's mean shift is negative from the blank and positive from the stack with no layer, so the calculation doesn't show which way it moves a threshold.", "threshold_shift_of_all_cells_V": {"mean": -0.007, "standard_error": 0.067, "cells": 128, "mean_from_the_stack_with_no_layer": 0.206}, "r2SCAN": {"vacuum_step_hafnia_less_silica_eV": -1.58, "slab_gap_eV": 3.658, "highest_filled_state_shares": {"O": 0.95, "Si": 0.0, "Hf": 0.04, "Sc": 0.02}, "lowest_empty_state_shares": {"O": 0.4, "Si": 0.0, "Hf": 0.6, "Sc": 0.0}, "threshold_shift_V": -0.033, "largest_force_left_eV_per_angstrom": 0.052, "dopants": {"Sc": {"effective_coordination_number": 4.52, "oxygen_bond_angstrom": 2.057, "share_of_its_oxygens_on_Si": 0.47, "share_of_its_oxygens_on_Hf": 0.76}}, "Si_O_Si_bridges": 43, "oxygens_on_one_Si": 9, "O_O_bonds": 0}, "structure_from_the_learned_potentials": {"cell_angstrom": [10.5, 10.5, 27.0], "elements": "O O O O O O Si O O O O Si O Si O O O O O O Si Si O O O Si O O Si Si O O Si O O O Si Si O O O Si O Si O Si O O O O O Si Si Si O O Si Si O Si O Si O Si O O O Si O O O Si O Hf Hf O O Hf O Hf Hf O O Hf O O Hf O O O O O Hf Hf Hf O O O O O O Hf O Hf O O O Hf O Hf O Hf Hf Hf O O Hf O O O O O O Hf O O O O O O O O Hf O O O Hf Hf O O Hf Hf O O Sc Sc O O O Sc Sc O O O", "tags": "0111001010010010101010111001010000101100101101000110011100100100110111011222112211222222211111112221222212221112211111212111122211211221212221111111111111", "positions_angstrom": [[5.513, 0.102, 5.354], [9.927, 0.682, 9.763], [0.015, 6.467, 11.956], [6.225, 6.903, 10.056], [1.048, 9.253, 6.118], [4.401, 6.578, 8.243], [4.234, 4.116, 9.28], [0.268, 1.223, 5.313], [4.343, 0.248, 12.181], [9.171, 1.807, 7.3], [7.974, 6.078, 5.185], [5.407, 2.586, 13.147], [6.774, 4.021, 6.164], [9.333, 6.546, 7.927], [6.316, 1.872, 11.994], [2.059, 8.61, 8.432], [10.057, 8.882, 10.868], [5.366, 3.629, 8.245], [9.414, 6.683, 9.531], [2.837, 3.448, 8.805], [5.138, 7.693, 9.198], [8.251, 4.642, 5.964], [7.322, 4.965, 11.728], [8.111, 7.414, 11.722], [4.994, 8.958, 14.35], [6.03, 10.327, 8.369], [4.247, 4.987, 6.201], [6.189, 0.173, 9.961], [10.263, 1.562, 8.452], [2.492, 8.706, 10.001], [8.074, 7.434, 7.372], [4.642, 2.486, 5.946], [9.298, 1.867, 5.679], [9.106, 3.44, 5.242], [0.073, 0.578, 12.377], [2.879, 0.58, 5.854], [5.837, 0.312, 11.578], [1.501, 6.018, 11.36], [4.71, 0.629, 7.828], [7.489, 8.835, 5.258], [3.979, 3.171, 12.705], [4.408, 0.924, 6.238], [2.132, 7.411, 10.922], [2.395, 3.465, 12.637], [7.22, 0.104, 7.315], [6.798, 6.454, 11.518], [5.75, 8.758, 8.131], [9.016, 5.047, 7.353], [2.831, 7.26, 6.297], [1.806, 2.889, 11.214], [1.8, 10.042, 10.583], [1.318, 0.357, 6.234], [1.547, 7.996, 7.024], [1.518, 3.576, 9.776], [4.338, 4.866, 10.597], [1.274, 5.151, 10.025], [7.268, 7.373, 5.939], [4.265, 6.544, 6.621], [6.696, 9.678, 12.406], [5.257, 3.793, 6.632], [1.049, 0.831, 7.771], [6.272, 8.472, 13.435], [5.643, 7.14, 5.978], [7.098, 10.354, 5.703], [5.84, 7.103, 12.669], [4.112, 8.612, 10.054], [0.276, 7.023, 7.307], [0.218, 10.364, 10.965], [2.358, 7.172, 17.607], [0.247, 3.01, 9.001], [8.124, 0.929, 5.041], [9.509, 7.405, 10.989], [5.318, 6.95, 17.019], [0.356, 1.872, 21.528], [0.357, 7.127, 21.526], [5.609, 3.025, 21.95], [9.786, 8.158, 14.308], [5.434, 3.144, 15.982], [9.11, 8.277, 21.951], [9.107, 9.712, 20.422], [0.23, 0.836, 17.794], [9.111, 10.051, 18.346], [2.101, 8.275, 21.952], [7.356, 7.128, 21.531], [7.356, 0.623, 19.942], [3.856, 0.623, 19.94], [2.107, 4.461, 20.429], [5.607, 8.276, 21.959], [9.107, 5.834, 21.9], [5.574, 4.749, 18.382], [8.924, 2.094, 17.586], [1.969, 10.311, 14.592], [5.806, 8.766, 16.344], [1.766, 8.82, 16.108], [7.419, 0.782, 17.88], [10.461, 7.66, 16.846], [7.36, 3.349, 20.135], [3.856, 5.874, 19.944], [0.36, 5.866, 19.947], [7.364, 10.192, 16.229], [0.358, 3.34, 20.137], [3.856, 7.125, 21.531], [5.604, 0.585, 21.896], [2.105, 9.71, 20.421], [6.197, 3.752, 13.993], [0.356, 8.59, 20.128], [2.109, 5.833, 21.901], [5.608, 4.466, 20.425], [2.055, 5.107, 12.596], [3.746, 0.636, 17.782], [9.057, 2.524, 14.403], [5.606, 9.713, 20.427], [9.11, 4.463, 20.428], [7.25, 5.762, 17.747], [7.713, 7.601, 17.174], [9.166, 5.048, 18.126], [2.137, 3.276, 16.649], [5.614, 9.893, 18.254], [2.104, 3.022, 21.958], [0.479, 2.216, 16.19], [3.857, 3.348, 20.14], [1.695, 2.786, 13.913], [2.141, 4.64, 18.296], [3.867, 5.861, 17.8], [1.896, 7.356, 14.868], [9.105, 0.582, 21.895], [3.857, 8.596, 20.142], [0.356, 0.616, 19.943], [5.744, 1.908, 17.52], [1.957, 9.968, 18.14], [7.355, 5.875, 19.947], [0.623, 4.808, 16.224], [8.924, 8.74, 15.952], [9.107, 3.024, 21.954], [5.605, 5.834, 21.899], [3.892, 4.466, 16.262], [7.357, 1.879, 21.524], [0.574, 6.075, 17.818], [7.356, 8.597, 20.14], [2.105, 0.58, 21.893], [3.856, 1.875, 21.525], [9.332, 3.612, 16.05], [10.483, 10.174, 16.105], [2.051, 1.97, 18.172], [3.847, 0.1, 14.148], [8.085, 4.044, 13.323], [5.258, 1.618, 14.466], [7.202, 8.175, 14.738], [7.254, 4.174, 16.408], [0.419, 1.157, 14.227], [0.221, 6.518, 14.267], [3.844, 9.633, 16.38], [3.575, 1.918, 16.192], [9.126, 5.145, 14.565]]}, "structure_after_r2SCAN": {"cell_angstrom": [10.5, 10.5, 27.0], "elements": "O O O O O O Si O O O O Si O Si O O O O O O Si Si O O O Si O O Si Si O O Si O O O Si Si O O O Si O Si O Si O O O O O Si Si Si O O Si Si O Si O Si O Si O O O Si O O O Si O Hf Hf O O Hf O Hf Hf O O Hf O O Hf O O O O O Hf Hf Hf O O O O O O Hf O Hf O O O Hf O Hf O Hf Hf Hf O O Hf O O O O O O Hf O O O O O O O O Hf O O O Hf Hf O O Hf Hf O O Sc Sc O O O Sc Sc O O O", "tags": "0111001010010010101010111001010000101100101101000110011100100100110111011222112211222222211111112221222212221112211111212111122211211221212221111111111111", "positions_angstrom": [[5.513, 0.102, 5.354], [9.86, 0.636, 9.695], [-0.019, 6.433, 11.903], [6.247, 6.916, 9.95], [1.048, 9.253, 6.118], [4.401, 6.578, 8.243], [4.244, 4.077, 9.296], [0.268, 1.223, 5.313], [4.309, 0.344, 12.081], [9.171, 1.807, 7.3], [7.974, 6.078, 5.185], [5.289, 2.501, 13.035], [6.774, 4.021, 6.164], [9.333, 6.546, 7.927], [6.308, 1.879, 11.92], [2.059, 8.61, 8.432], [9.97, 8.841, 10.832], [5.366, 3.629, 8.245], [9.385, 6.64, 9.525], [2.837, 3.448, 8.805], [5.115, 7.709, 9.176], [8.251, 4.642, 5.964], [7.223, 4.882, 11.463], [8.052, 7.306, 11.719], [4.783, 8.936, 14.103], [6.03, 10.327, 8.369], [4.247, 4.987, 6.201], [6.21, 0.205, 9.924], [10.263, 1.562, 8.452], [2.471, 8.714, 10.0], [8.074, 7.434, 7.372], [4.642, 2.486, 5.946], [9.298, 1.867, 5.679], [9.106, 3.44, 5.242], [-0.113, 0.59, 12.256], [2.879, 0.58, 5.854], [5.811, 0.319, 11.508], [1.485, 6.03, 11.326], [4.71, 0.629, 7.828], [7.489, 8.835, 5.258], [3.8, 2.998, 12.695], [4.408, 0.924, 6.238], [2.115, 7.428, 10.927], [2.268, 3.465, 12.609], [7.22, 0.104, 7.315], [6.73, 6.387, 11.399], [5.75, 8.758, 8.131], [9.016, 5.047, 7.353], [2.831, 7.26, 6.297], [1.678, 2.896, 11.195], [1.725, 10.026, 10.58], [1.318, 0.357, 6.234], [1.547, 7.996, 7.024], [1.496, 3.595, 9.747], [4.363, 4.795, 10.628], [1.287, 5.178, 9.975], [7.268, 7.373, 5.939], [4.265, 6.544, 6.621], [6.6, 9.612, 12.274], [5.257, 3.793, 6.632], [1.049, 0.831, 7.771], [6.079, 8.404, 13.25], [5.643, 7.14, 5.978], [7.098, 10.354, 5.703], [5.694, 7.026, 12.485], [4.097, 8.625, 10.054], [0.276, 7.023, 7.307], [0.126, 10.319, 10.896], [2.102, 7.169, 17.321], [0.227, 3.015, 8.987], [8.124, 0.929, 5.041], [9.442, 7.36, 10.975], [5.087, 6.9, 16.731], [0.065, 1.848, 21.184], [0.066, 7.103, 21.182], [5.318, 3.001, 21.606], [9.57, 8.136, 14.121], [5.213, 3.196, 15.768], [8.819, 8.253, 21.607], [8.816, 9.688, 20.078], [-0.042, 0.852, 17.496], [8.829, 10.026, 17.993], [1.81, 8.25, 21.608], [7.065, 7.104, 21.187], [7.065, 0.599, 19.598], [3.565, 0.599, 19.595], [1.816, 4.437, 20.085], [5.316, 8.252, 21.615], [8.816, 5.81, 21.556], [5.276, 4.687, 18.025], [8.628, 2.093, 17.332], [1.763, 10.335, 14.349], [5.559, 8.738, 16.097], [1.507, 8.821, 15.808], [7.135, 0.79, 17.557], [10.217, 7.695, 16.601], [7.069, 3.325, 19.791], [3.566, 5.85, 19.6], [0.069, 5.842, 19.603], [7.084, 10.191, 15.918], [0.067, 3.316, 19.793], [3.565, 7.101, 21.187], [5.313, 0.561, 21.552], [1.814, 9.686, 20.077], [6.002, 3.768, 13.784], [0.065, 8.566, 19.784], [1.818, 5.808, 21.557], [5.317, 4.441, 20.081], [2.055, 5.106, 12.534], [3.479, 0.661, 17.45], [8.806, 2.437, 14.195], [5.315, 9.689, 20.083], [8.819, 4.439, 20.084], [6.96, 5.776, 17.454], [7.462, 7.621, 16.969], [8.905, 5.046, 17.781], [1.886, 3.27, 16.218], [5.351, 9.857, 17.94], [1.814, 2.998, 21.613], [0.158, 2.265, 15.974], [3.566, 3.324, 19.796], [1.492, 2.888, 13.9], [1.859, 4.616, 17.938], [3.58, 5.839, 17.46], [1.681, 7.328, 14.624], [8.814, 0.558, 21.551], [3.566, 8.572, 19.798], [0.065, 0.592, 19.599], [5.422, 1.892, 17.285], [1.668, 9.957, 17.818], [7.064, 5.851, 19.603], [0.354, 4.875, 15.864], [8.664, 8.759, 15.73], [8.816, 3.0, 21.61], [5.314, 5.81, 21.555], [3.62, 4.474, 15.91], [7.066, 1.855, 21.18], [0.319, 6.073, 17.508], [7.065, 8.572, 19.796], [1.814, 0.556, 21.549], [3.564, 1.851, 21.181], [9.054, 3.64, 15.783], [10.212, 10.234, 15.785], [1.828, 1.962, 17.792], [3.674, 0.156, 14.033], [7.886, 3.868, 13.011], [5.256, 1.556, 14.37], [6.974, 8.08, 14.559], [7.009, 4.167, 16.155], [0.15, 1.135, 14.097], [-0.026, 6.465, 14.135], [3.592, 9.63, 16.086], [3.328, 1.887, 15.8], [8.842, 5.053, 14.245]]}, "run_times": ["melt and quench of 2 cells with the learned potential PET-MAD, 64 runs (154 atoms): 1,883 to 4,346 s each on 4 vCPUs (AMD EPYC, Intel Xeon).", "r²SCAN relaxation, 128 runs (154 atoms): 101 to 874 s each on 16 vCPUs (AMD EPYC, Intel Xeon).", "HSE06 single point, 4 runs (154 atoms): 328 to 434 s each on 16 vCPUs (AMD EPYC)."]}